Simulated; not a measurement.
{"formula": "Zr2Pt2GaBi", "space_group": "I-42d", "property": "band gap under pressure", "method": {"name": "r²SCAN, from cells of slightly less and more volume with the shape and atoms relaxed, at 0 K", "program": "dft", "known_error": "In our tests of r²SCAN on nine mostly stiff crystals without moments, the gap's dE/d ln V was on average 1.0 eV from the measured one and its dE/dP 7 meV per GPa, though a soft crystal's error per GPa can be many times that."}, "notes": ["The slopes leave out spin–orbit coupling, which can change them.", "The remaining notes are on the crystal's structure and ground state.", "In an intermetallic compound, boride, carbide or silicide of a transition metal, the gap in r²SCAN can be too wide as well as too narrow.", "With spin–orbit coupling a gap in r²SCAN is usually too narrow, so it needn't be nearer the real one than the gap without."], "structure": {"cell": {"a": 6.359, "c": 12.672}, "sites": [["Zr", "8c", 0, 0, 0.2442], ["Pt", "8d", 0.2343, 0.25, 0.125], ["Ga", "4a", 0, 0, 0], ["Bi", "4b", 0, 0, 0.5]], "relaxed_in": "r²SCAN", "starting_structure": "a calculated one from the Open Quantum Materials Database"}, "values": {"gap_slope_with_pressure_meV_per_GPa": 11.5, "gap_slope_with_log_volume_eV": -1.56, "least_direct_gap_slope_with_log_volume_eV": -1.56, "hydrostatic_bulk_modulus_GPa": 136}, "ground_state": {"method": "r²SCAN", "program": "dft", "energy_above_hull_meV_per_atom": 0, "band_gap_eV": 1.08, "band_gap_with_spin_orbit_eV": 0.94, "magnetic_order": "none"}, "notes_on_the_results": {"notes": ["With 2% less and more volume (steps of 0.02 in ln V), and the shape and atoms relaxed, the pressure changes by +2.85 and −2.60 GPa, which is a bulk modulus of 136 GPa. Each 1% of volume changes a by 0.33% and c by 0.34%.", "The r²SCAN gap changes by +31 meV when squeezed and by −32 meV when stretched, so dE/d ln V is −1.56 eV and dE/dP is 11.5 meV per GPa.", "The gap stays direct, so the least direct gap has nearly the same slope."]}, "run_times": {"this_property": ["r²SCAN relaxation in a fixed cell, 5 runs (12 atoms, 147 k-points): from 11 s (1 step) to 19 s (4 steps) on 16 vCPUs (AMD EPYC), summing to 71 s.", "r²SCAN single point with band energies, 3 runs (12 atoms, bands at 31 k-points): from 22 s (32 k-points) to 25 s (36 k-points) on 4 vCPUs (AMD EPYC), summing to 69 s.", "Together these used 24 vCPU-minutes."]}}